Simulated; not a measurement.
{"series": "Responses to fields and strains: Wurtzites with 8 Lu on cation sites, in a cell of 48 formula units, stress-free", "what_changes": "the host", "about": "These values are gathered from the members' own records, and the series may have further members that aren't given here. A pair of members is compared in the methods that have both. The methods disagree on it if two put it in opposite orders, each by more than any stated margin, and it's otherwise too close to tell if one is within that margin. Signs are counted likewise. A percentage is null where the mean size is within the margin. Agreement between methods doesn't show that they're right.", "quantities": [{"quantity": "the wurtzite phase's static permittivity along c", "methods_and_checks": [{"for": ["AlN", "Al0.67Sc0.33N", "Al0.83Sc0.17N"], "about": "DFT, for one domain at 0 K, from structures that the learned potential PET-MAD proposed. Each functional has its own relaxations. Against measurements, the static permittivity of stress-free cells in r²SCAN+rVV10 had errors of −35 to +15% (9 values) in AlN and its alloys."}, {"for": ["GaN", "Ga0.75Sc0.25N"], "about": "DFT, for one domain at 0 K, from structures that the learned potential PET-MAD proposed. Each functional has its own relaxations. Against measurements, the static permittivity of stress-free cells in r²SCAN+rVV10 had errors of +0 to +1% (2 values) in GaN."}], "members": [{"member": "AlN", "r²SCAN+rVV10": 10.68, "r²SCAN": 10.72, "PBEsol": 11.38, "LDA": 11.11, "HSE06": 10.73}, {"member": "GaN", "r²SCAN+rVV10": 11.68, "r²SCAN": 11.76, "PBEsol": 12.34, "LDA": 11.88, "HSE06": 11.47}, {"member": "Al0.67Sc0.33N", "r²SCAN+rVV10": 15.43, "r²SCAN": 15.21, "PBEsol": 17.15, "LDA": 17.6, "HSE06": 15.18}, {"member": "Al0.83Sc0.17N", "r²SCAN+rVV10": 12.37, "r²SCAN": 12.38, "PBEsol": 13.23, "LDA": 13.0, "HSE06": 12.3}, {"member": "Ga0.75Sc0.25N", "r²SCAN+rVV10": 14.56, "r²SCAN": 14.48, "PBEsol": 15.4, "LDA": 15.13, "HSE06": 14.05}], "agreement": {"margin": 0.05, "all methods": {"on_each_member's_sign": {"agree": 5, "disagree": 0}, "on_each_pair's_order": {"agree": 10, "disagree": 0}}, "r²SCAN against r²SCAN+rVV10": {"on_each_member's_sign": {"agree": 5, "disagree": 0}, "on_each_pair's_order": {"agree": 10, "disagree": 0}, "mean_difference": -0.034, "mean_absolute_difference_as_percent_of_the_mean_size": 0.7, "mean_absolute_difference_in_changes_between_members_as_percent_of_their_mean_size": 5.8}, "PBEsol against r²SCAN+rVV10": {"on_each_member's_sign": {"agree": 5, "disagree": 0}, "on_each_pair's_order": {"agree": 10, "disagree": 0}, "mean_difference": 0.956, "mean_absolute_difference_as_percent_of_the_mean_size": 7.4, "mean_absolute_difference_in_changes_between_members_as_percent_of_their_mean_size": 18.4}, "LDA against r²SCAN+rVV10": {"on_each_member's_sign": {"agree": 5, "disagree": 0}, "on_each_pair's_order": {"agree": 10, "disagree": 0}, "mean_difference": 0.8, "mean_absolute_difference_as_percent_of_the_mean_size": 6.2, "mean_absolute_difference_in_changes_between_members_as_percent_of_their_mean_size": 33.4}, "HSE06 against r²SCAN+rVV10": {"on_each_member's_sign": {"agree": 5, "disagree": 0}, "on_each_pair's_order": {"agree": 10, "disagree": 0}, "mean_difference": -0.198, "mean_absolute_difference_as_percent_of_the_mean_size": 1.7, "mean_absolute_difference_in_changes_between_members_as_percent_of_their_mean_size": 10.5}}}, {"quantity": "the wurtzite phase's e33, in C/m²", "methods_and_checks": [{"for": ["AlN", "Al0.67Sc0.33N", "Al0.83Sc0.17N"], "about": "DFT, for one domain at 0 K, from structures that the learned potential PET-MAD proposed. Each functional has its own relaxations. Against measurements, the constants e of stress-free cells in r²SCAN+rVV10 had errors of −13 to +24% (14 values) in AlN and its alloys."}, {"for": ["GaN", "Ga0.75Sc0.25N"], "about": "DFT, for one domain at 0 K, from structures that the learned potential PET-MAD proposed. Each functional has its own relaxations. This quantity wasn't checked against measurements in GaN."}], "members": [{"member": "AlN", "r²SCAN+rVV10": 1.85, "r²SCAN": 1.79, "PBEsol": 1.93, "LDA": 2.01, "HSE06": 1.87}, {"member": "GaN", "r²SCAN+rVV10": 1.26, "r²SCAN": 1.19, "PBEsol": 1.21, "LDA": 1.28, "HSE06": 1.25}, {"member": "Al0.67Sc0.33N", "r²SCAN+rVV10": 3.15, "r²SCAN": 2.99, "PBEsol": 3.48, "LDA": 3.78, "HSE06": 3.1}, {"member": "Al0.83Sc0.17N", "r²SCAN+rVV10": 2.28, "r²SCAN": 2.2, "PBEsol": 2.4, "LDA": 2.52, "HSE06": 2.29}, {"member": "Ga0.75Sc0.25N", "r²SCAN+rVV10": 2.3, "r²SCAN": 2.16, "PBEsol": 2.29, "LDA": 2.45, "HSE06": 2.18}], "agreement": {"margin": 0.015, "all methods": {"on_each_member's_sign": {"agree": 5, "disagree": 0}, "on_each_pair's_order": {"agree": 9, "disagree": 1}}, "r²SCAN against r²SCAN+rVV10": {"on_each_member's_sign": {"agree": 5, "disagree": 0}, "on_each_pair's_order": {"agree": 9, "disagree": 1}, "mean_difference": -0.102, "mean_absolute_difference_as_percent_of_the_mean_size": 4.7, "mean_absolute_difference_in_changes_between_members_as_percent_of_their_mean_size": 6.4}, "PBEsol against r²SCAN+rVV10": {"on_each_member's_sign": {"agree": 5, "disagree": 0}, "on_each_pair's_order": {"agree": 9, "disagree": 1}, "mean_difference": 0.094, "mean_absolute_difference_as_percent_of_the_mean_size": 5.4, "mean_absolute_difference_in_changes_between_members_as_percent_of_their_mean_size": 21.0}, "LDA against r²SCAN+rVV10": {"on_each_member's_sign": {"agree": 5, "disagree": 0}, "on_each_pair's_order": {"agree": 9, "disagree": 1}, "mean_difference": 0.24, "mean_absolute_difference_as_percent_of_the_mean_size": 11.1, "mean_absolute_difference_in_changes_between_members_as_percent_of_their_mean_size": 31.0}, "HSE06 against r²SCAN+rVV10": {"on_each_member's_sign": {"agree": 5, "disagree": 0}, "on_each_pair's_order": {"agree": 9, "disagree": 1}, "mean_difference": -0.03, "mean_absolute_difference_as_percent_of_the_mean_size": 1.9, "mean_absolute_difference_in_changes_between_members_as_percent_of_their_mean_size": 8.0}}}, {"quantity": "the wurtzite phase's d33 with its plane clamped, in pm/V", "methods_and_checks": [{"for": ["AlN", "Al0.67Sc0.33N", "Al0.83Sc0.17N"], "about": "DFT, for one domain at 0 K, from structures that the learned potential PET-MAD proposed. Each functional has its own relaxations. Against measurements, the constants d of stress-free cells in r²SCAN+rVV10 had errors of −22 to +28% (9 values) in AlN and its alloys."}, {"for": ["GaN", "Ga0.75Sc0.25N"], "about": "DFT, for one domain at 0 K, from structures that the learned potential PET-MAD proposed. Each functional has its own relaxations. This quantity wasn't checked against measurements in GaN."}], "members": [{"member": "AlN", "r²SCAN+rVV10": 6.37, "r²SCAN": 6.17, "PBEsol": 7.25, "LDA": 7.23, "HSE06": 6.55}, {"member": "GaN", "r²SCAN+rVV10": 4.26, "r²SCAN": 4.03, "PBEsol": 4.33, "LDA": 4.28, "HSE06": 4.24}, {"member": "Al0.67Sc0.33N", "r²SCAN+rVV10": 20.18, "r²SCAN": 18.76, "PBEsol": 26.17, "LDA": 28.05, "HSE06": 19.87}, {"member": "Al0.83Sc0.17N", "r²SCAN+rVV10": 10.22, "r²SCAN": 9.77, "PBEsol": 11.94, "LDA": 12.18, "HSE06": 10.37}, {"member": "Ga0.75Sc0.25N", "r²SCAN+rVV10": 12.34, "r²SCAN": 11.46, "PBEsol": 13.14, "LDA": 13.47, "HSE06": 11.5}], "agreement": {"margin": 0.05, "all methods": {"on_each_member's_sign": {"agree": 5, "disagree": 0}, "on_each_pair's_order": {"agree": 10, "disagree": 0}}, "r²SCAN against r²SCAN+rVV10": {"on_each_member's_sign": {"agree": 5, "disagree": 0}, "on_each_pair's_order": {"agree": 10, "disagree": 0}, "mean_difference": -0.636, "mean_absolute_difference_as_percent_of_the_mean_size": 6.0, "mean_absolute_difference_in_changes_between_members_as_percent_of_their_mean_size": 8.2}, "PBEsol against r²SCAN+rVV10": {"on_each_member's_sign": {"agree": 5, "disagree": 0}, "on_each_pair's_order": {"agree": 10, "disagree": 0}, "mean_difference": 1.89, "mean_absolute_difference_as_percent_of_the_mean_size": 17.7, "mean_absolute_difference_in_changes_between_members_as_percent_of_their_mean_size": 33.7}, "LDA against r²SCAN+rVV10": {"on_each_member's_sign": {"agree": 5, "disagree": 0}, "on_each_pair's_order": {"agree": 10, "disagree": 0}, "mean_difference": 2.37, "mean_absolute_difference_as_percent_of_the_mean_size": 22.2, "mean_absolute_difference_in_changes_between_members_as_percent_of_their_mean_size": 44.4}, "HSE06 against r²SCAN+rVV10": {"on_each_member's_sign": {"agree": 5, "disagree": 0}, "on_each_pair's_order": {"agree": 10, "disagree": 0}, "mean_difference": -0.168, "mean_absolute_difference_as_percent_of_the_mean_size": 2.8, "mean_absolute_difference_in_changes_between_members_as_percent_of_their_mean_size": 6.6}}}, {"quantity": "the wurtzite phase's thickness coupling kt², in %", "methods_and_checks": [{"for": ["AlN", "Al0.67Sc0.33N", "Al0.83Sc0.17N"], "about": "DFT, for one domain at 0 K, from structures that the learned potential PET-MAD proposed. Each functional has its own relaxations. Against measurements, the coupling of stress-free cells in r²SCAN+rVV10 had errors of −4 to +94% (7 values) in AlN and its alloys."}, {"for": ["GaN", "Ga0.75Sc0.25N"], "about": "DFT, for one domain at 0 K, from structures that the learned potential PET-MAD proposed. Each functional has its own relaxations. This quantity wasn't checked against measurements in GaN."}], "members": [{"member": "AlN", "r²SCAN+rVV10": 11.1, "r²SCAN": 10.4, "PBEsol": 12.2, "LDA": 12.9, "HSE06": 11.4}, {"member": "GaN", "r²SCAN+rVV10": 4.9, "r²SCAN": 4.4, "PBEsol": 4.6, "LDA": 4.9, "HSE06": 4.9}, {"member": "Al0.67Sc0.33N", "r²SCAN+rVV10": 31.8, "r²SCAN": 29.4, "PBEsol": 37.5, "LDA": 40.5, "HSE06": 31.4}, {"member": "Al0.83Sc0.17N", "r²SCAN+rVV10": 17.5, "r²SCAN": 16.4, "PBEsol": 19.6, "LDA": 21.0, "HSE06": 17.9}, {"member": "Ga0.75Sc0.25N", "r²SCAN+rVV10": 18.0, "r²SCAN": 16.2, "PBEsol": 18.1, "LDA": 19.7, "HSE06": 16.8}], "agreement": {"margin": 0.15, "all methods": {"on_each_member's_sign": {"agree": 5, "disagree": 0}, "on_each_pair's_order": {"agree": 9, "disagree": 1}}, "r²SCAN against r²SCAN+rVV10": {"on_each_member's_sign": {"agree": 5, "disagree": 0}, "on_each_pair's_order": {"agree": 9, "disagree": 1}, "mean_difference": -1.3, "mean_absolute_difference_as_percent_of_the_mean_size": 7.8, "mean_absolute_difference_in_changes_between_members_as_percent_of_their_mean_size": 8.1}, "PBEsol against r²SCAN+rVV10": {"on_each_member's_sign": {"agree": 5, "disagree": 0}, "on_each_pair's_order": {"agree": 9, "disagree": 1}, "mean_difference": 1.74, "mean_absolute_difference_as_percent_of_the_mean_size": 11.2, "mean_absolute_difference_in_changes_between_members_as_percent_of_their_mean_size": 23.1}, "LDA against r²SCAN+rVV10": {"on_each_member's_sign": {"agree": 5, "disagree": 0}, "on_each_pair's_order": {"agree": 9, "disagree": 1}, "mean_difference": 3.14, "mean_absolute_difference_as_percent_of_the_mean_size": 18.8, "mean_absolute_difference_in_changes_between_members_as_percent_of_their_mean_size": 31.6}, "HSE06 against r²SCAN+rVV10": {"on_each_member's_sign": {"agree": 5, "disagree": 0}, "on_each_pair's_order": {"agree": 9, "disagree": 1}, "mean_difference": -0.18, "mean_absolute_difference_as_percent_of_the_mean_size": 2.8, "mean_absolute_difference_in_changes_between_members_as_percent_of_their_mean_size": 6.4}}}, {"quantity": "the wurtzite phase's C33, in GPa", "methods_and_checks": [{"for": ["AlN", "Al0.67Sc0.33N", "Al0.83Sc0.17N"], "about": "DFT, for one domain at 0 K, from structures that the learned potential PET-MAD proposed. Each functional has its own relaxations. Against measurements, the stiffness of stress-free cells in r²SCAN+rVV10 had errors of −16 to +14% (19 values) in AlN and its alloys."}, {"for": ["GaN", "Ga0.75Sc0.25N"], "about": "DFT, for one domain at 0 K, from structures that the learned potential PET-MAD proposed. Each functional has its own relaxations. Against measurements, the stiffness of stress-free cells in r²SCAN+rVV10 had errors of −2 to +5% (5 values) in GaN."}], "members": [{"member": "AlN", "r²SCAN+rVV10": 291.0, "r²SCAN": 291.0, "PBEsol": 266.0, "LDA": 277.0, "HSE06": 286.0}, {"member": "GaN", "r²SCAN+rVV10": 296.0, "r²SCAN": 294.0, "PBEsol": 280.0, "LDA": 298.0, "HSE06": 294.0}, {"member": "Al0.67Sc0.33N", "r²SCAN+rVV10": 156.0, "r²SCAN": 160.0, "PBEsol": 133.0, "LDA": 135.0, "HSE06": 156.0}, {"member": "Al0.83Sc0.17N", "r²SCAN+rVV10": 223.0, "r²SCAN": 225.0, "PBEsol": 201.0, "LDA": 207.0, "HSE06": 221.0}, {"member": "Ga0.75Sc0.25N", "r²SCAN+rVV10": 186.0, "r²SCAN": 189.0, "PBEsol": 175.0, "LDA": 182.0, "HSE06": 189.0}], "agreement": {"margin": 1.5, "all methods": {"on_each_member's_sign": {"agree": 5, "disagree": 0}, "on_each_pair's_order": {"agree": 10, "disagree": 0}}, "r²SCAN against r²SCAN+rVV10": {"on_each_member's_sign": {"agree": 5, "disagree": 0}, "on_each_pair's_order": {"agree": 10, "disagree": 0}, "mean_difference": 1.4, "mean_absolute_difference_as_percent_of_the_mean_size": 1.0, "mean_absolute_difference_in_changes_between_members_as_percent_of_their_mean_size": 3.9}, "PBEsol against r²SCAN+rVV10": {"on_each_member's_sign": {"agree": 5, "disagree": 0}, "on_each_pair's_order": {"agree": 10, "disagree": 0}, "mean_difference": -19.4, "mean_absolute_difference_as_percent_of_the_mean_size": 8.4, "mean_absolute_difference_in_changes_between_members_as_percent_of_their_mean_size": 9.1}, "LDA against r²SCAN+rVV10": {"on_each_member's_sign": {"agree": 5, "disagree": 0}, "on_each_pair's_order": {"agree": 10, "disagree": 0}, "mean_difference": -10.6, "mean_absolute_difference_as_percent_of_the_mean_size": 4.9, "mean_absolute_difference_in_changes_between_members_as_percent_of_their_mean_size": 15.1}, "HSE06 against r²SCAN+rVV10": {"on_each_member's_sign": {"agree": 5, "disagree": 0}, "on_each_pair's_order": {"agree": 10, "disagree": 0}, "mean_difference": -1.2, "mean_absolute_difference_as_percent_of_the_mean_size": 1.0, "mean_absolute_difference_in_changes_between_members_as_percent_of_their_mean_size": 4.7}}}]}